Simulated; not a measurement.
{"formula": "HfSn2F8", "space_group": "C2/m", "property": "large polarons", "method": {"name": "r²SCAN+rVV10, by Fröhlich's model and Feynman's solution of it, from the band masses, the Born charges and the vibrations at Γ, with the response to a field in r²SCAN", "program": "dft", "known_error": "In our tests on six simple semiconductors and halides, the electrons' coupling lay within 20% of the value that follows from measurements in five (listed by Devreese, arXiv:cond-mat/0004497) and was half of it in CuCl (whose measured phonon we took from memory), and holes, edges of d or f bands and compounds of Pb, Bi or Po weren't tested."}, "notes": ["Spin–orbit coupling is left out. Where an edge is made of the levels of Hf or Sn, other than s levels, it can change that carrier's mass severalfold, and the other values change with the mass.", "Masses are in electron masses, at the polar phonons' energy from each band edge, and α is the Fröhlich coupling. The model leaves out short-range forces, which can trap a carrier whatever its α.", "Here k is in the reciprocal vectors of the cell that is given.", "The remaining notes are on the crystal's structure and ground state.", "The gap of a halide in r²SCAN+rVV10 is typically 25 to 35% too narrow, by our tests."], "caution": "Some of these results are doubtful; see the notes after them.", "values": {"electron_frohlich_coupling": 6.5, "electron_polaron_binding_meV": null, "electron_polaron_mass_m_e": null, "hole_frohlich_coupling": 6.6, "hole_polaron_binding_meV": null, "hole_polaron_mass_m_e": null, "mean_longitudinal_polar_phonon_meV": 46}, "structure": {"cell": {"a": 9.391, "b": 7.44, "c": 5.437, "beta": 105.53}, "sites": [["Hf", "2a", 0, 0, 0], ["Sn", "4i", 0.3624, 0, 0.6987], ["F", "4i", 0.1253, 0, 0.7538], ["F", "4i", 0.3922, 0, 0.0929], ["F", "8j", 0.126, 0.1922, 0.2092]], "relaxed_in": "r²SCAN+rVV10", "starting_structure": "a calculated one from the Alexandria database"}, "ground_state": {"method": "r²SCAN+rVV10", "program": "dft", "energy_above_hull_meV_per_atom": 45, "magnetic_order": "none"}, "notes_on_the_results": {"notes": ["ε∞ is 2.77 and ε₀ is 12.8, and 1/ε∞ − 1/ε₀, as a mean over directions, is 0.276. The longitudinal polar modes that screen most lie between 24 and 70 meV.", "Electrons, at the zone-boundary point k = (0.5, 0.5, −0.5): the conductivity mass is 1.1, and α uses ⟨√m⟩² = 1.7. Summed over the polar modes, α is 6.50, and with a mean phonon of 46 meV the length √(ħ/2mω) is 7.1 Å. The polaron is bound by 338 meV, and its mass is 160. With the band's anisotropy, the coupling is taken to add to the polaron's mass as α = 10.54 would in a round band. By direction and band, the masses run from about 0.39 to 11 or more, so one mass stands for them only roughly. The polaron's binding and mass count as no value, since so strongly coupled a carrier may well trap itself and hop, which a large polaron's model doesn't describe.", "Holes, at Γ: the conductivity mass is 1.7, and α uses ⟨√m⟩² = 1.8. Summed over the polar modes, α is 6.60, and with a mean phonon of 45 meV the length √(ħ/2mω) is 6.7 Å. The polaron is bound by 342 meV, and its mass is 40. With the band's anisotropy, the coupling is taken to add to the polaron's mass as α = 7.63 would in a round band. By direction and band, the masses run from about 1.1 to 4.9 or more, so one mass stands for them only roughly. The polaron's binding and mass count as no value, since so strongly coupled a carrier may well trap itself and hop, which a large polaron's model doesn't describe.", "The lowest vibration at Γ, at 23 cm⁻¹, is too near zero to tell whether the crystal would distort."]}, "run_times": {"this_property": ["r²SCAN+rVV10 finite-difference Γ-point phonons with their ground state (11 atoms, 48 k-points): 37 s on 16 vCPUs (AMD EPYC).", "r²SCAN DFPT permittivity and Born charges with their ground state (11 atoms, 48 k-points, further k-points of its own for the field's response): 12 s on 16 vCPUs (AMD EPYC).", "r²SCAN+rVV10 single point with band energies, 2 runs (11 atoms, 48 k-points): 9 s (bands at 189 k-points) and 11 s (bands at 105 k-points) on 16 vCPUs.", "Together these used 18 vCPU-minutes."]}}